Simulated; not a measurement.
{"formula": "Ta2NbAu", "space_group": "P4/mmm", "property": "plasma frequency and Fermi velocity", "method": {"name": "r²SCAN", "program": "The DFT code and BoltzTraP2 26.3.1", "known_error": "In our tests on 28 metals, its plasma frequencies missed the measured ones by 13% in the median and were mostly too high, most of all in the magnets Fe and FeSn, at 1.7 and 2.6 times the measured."}, "notes": ["BoltzTraP2 interpolated the bands from 256 irreducible k-points. The sums over the Fermi surface are at 300 K, without spin–orbit coupling. The plasma frequency is Drude's, unscreened. All electrons are taken to have one mean free path λ, which isn't calculated. Correlations that make electrons heavier are left out."], "structure": {"cell": {"a": 3.374, "c": 6.236}, "sites": [["Ta", "2g", 0, 0, 0.2398], ["Nb", "1c", 0.5, 0.5, 0], ["Au", "1d", 0.5, 0.5, 0.5]], "relaxed_in": "r²SCAN", "starting_structure": "a calculated one from the Alexandria database"}, "values": {"plasma_frequency_eV": 4.97, "rms_fermi_velocity_1e5_m_per_s": 4.58, "resistivity_times_mean_free_path_1e-16_ohm_m2": 9.59, "lowest_plasma_frequency_eV": 4.89, "highest_plasma_frequency_eV": 5.12, "resistivity_times_mean_free_path_along_best_axis_1e-16_ohm_m2": 9.4, "resistivity_times_mean_free_path_along_worst_axis_1e-16_ohm_m2": 9.69}, "ground_state": {"method": "r²SCAN", "program": "dft", "energy_above_hull_meV_per_atom": 67, "magnetic_order": "none"}, "notes_on_the_results": {"notes": ["The plasma frequency is 4.89 eV in the ab plane and 5.12 along c, with a root mean square of 4.97. On their own k-mesh, these sums have 0.80 states per eV and atom at the Fermi level.", "The resistivity times λ is 9.69 × 10⁻¹⁶ Ω m² in the ab plane and 9.40 along c, with a harmonic mean of 9.59."]}, "run_times": {"this_property": ["r²SCAN single point with band energies, 3 runs (4 atoms, 640 k-points): from 8 s (bands at 108 k-points) to 12 s (bands at 320 k-points) on 4 vCPUs (AMD EPYC), summing to 30 s.", "BoltzTraP2, band interpolation and Boltzmann transport, 2 runs (4 atoms, 6 bands): 6 s (108 irreducible k-points) and 7 s (256 irreducible k-points) on 4 vCPUs (AMD EPYC).", "Together these used 2.9 vCPU-minutes."]}}